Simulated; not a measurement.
{"material": "amorphous Al₂O₃", "defect": "Te in place of Al", "method": "These results are calculated by density functional theory, in the hybrid HSE06 unless a key names another functional. The film is modelled by 6 periodic cells, with no surface, which were chosen from 8 for a low energy and a wide gap. First the learned potential PET-MAD-S 1.6 quenched them from the melt at about 60 K/ps, with springs to keep hot anions from pairing. r²SCAN then aged each by keeping whichever of over 100 local disturbances lowered it, and r²SCAN+rVV10 relaxed it to zero stress. Plain r²SCAN then relaxed its atoms once more. Each site is a random Al atom of a cell. The film only relaxes about the defect, and isn't melted or annealed with it, so an impurity that was there during growth may be bonded otherwise. Our plane-wave PAW DFT code relaxed each charge at fixed volume and spin, first in r²SCAN (500 eV) from distorted starts and from the neighbouring charges' structures, and then in HSE06 (450 eV) from the best of those, at the k-point (¼, ¼, ¼), with Γ too for the band edges. Spin–orbit coupling and zero-point motion are left out. Charged cells have Kumagai and Oba's correction, and vertical levels that of Gake et al., both in our own code, with the film's dielectric constants from perturbation theory in r²SCAN, at Γ in one to three of its cells.", "known_error": "In our tests, mostly on vacancies, H and main-group guests in oxides and nitrides, a site's thermodynamic level in HSE06 moved by 0.05 eV in VASP at the same structures (root mean square), by 0.2 in a cell four times as large, and by 0.2 with 60% more starts, which moved a mean of six sites by 0.1. Most hardly moved, and a few by 1 eV or more. Those starts moved HSE06's vertical levels by 0.4 eV, and formation energies in both HSE06 and r²SCAN by 0.2, apart from two sites in Si₃N₄. Where we compared them, HSE06's gaps of such cells lay from about 1.5 eV under measured ones (SiO₂ and AlN) to about 1 over (Nb₂O₅), so whether a level near an edge is in a real film's gap isn't settled.", "check_against_measurements": "In HSE06, eleven vertical levels in amorphous oxides were 0.9 eV from measured absorption, photoemission and detrapping energies (root mean square), which misses our bar of 0.6, though an absorption also has the attraction that these leave out. The error in a change was 1.2 eV, against 2.1 for predicting none. HSE06's thermodynamic levels in two silicate glasses failed against redox potentials in melts: under 80% of pairs were in order, and changes were worse than predicting none. A melt compensates each charge and these cells don't, and the errors follow the defect's charge, by about 1 eV for each unit.", "definitions": "A level is the Fermi level at which two relaxed charges are equal in energy, whatever barrier lies between them. A vertical level keeps the atoms of its first charge, and has no attraction between electron and hole. Each method's edges are its own highest filled and lowest empty levels of the same cell with nothing added. They can be tail states, and they and the film's own traps can lie on the miscoordinated atoms that a fast quench leaves. U is the level at which a charge gains an electron less that at which it loses one. It is given only at sites where every carrier is on or beside the defect, and the spin on the Te changes in both steps with no bond between anions made or broken, so its mean needn't be the difference of the mean levels. A carrier counts as spread if under about half of it lies in a sphere of 15 atoms' volume. So small a cell can't hold a shallow, hydrogen-like state. A state with no unpaired electron is spin-restricted. Each method has its own state of each charge, which is the lowest that it found, except that one with a spread carrier has to be 0.7 eV lower to count, and one with a carrier trapped elsewhere 0.5 eV. Charges that weren't tried can be lower, as the film itself can trap further carriers. A bond is any contact within 0.45 Å of the covalent radii's sum that no third atom bridges at over 80°. Formation energies have the Fermi level at the method's own valence edge, and exchange atoms with trigonal Te and fcc Al. They leave out what the glass itself gained, where undoing the defect shows a gain. If the Te held all the change, its formal valence would be the charge plus 3. An atom's spin or share is that in its Voronoi cell.", "charges_tried": ["+3", "+2", "+1", "0"], "site": "1 of 6", "place_angstrom": [2.36, 0.94, 8.54], "bonds_of_the_Al_that_was_there_in_r2scan": "O at 1.73, O at 1.75, O at 1.75, O at 1.77 Å", "the_host_cells_atoms_by_number_of_bonds_in_r2scan": {"Al": {"4": 16, "5": 25, "6": 3}, "O": {"3": 57, "4": 9}}, "structure_before_relaxing_made_from_the_r2scan_host": {"lattice_angstrom": [[10.449, 0.259, -0.019], [0.262, 10.756, 0.165], [-0.018, 0.166, 10.526]], "positions_angstrom": {"Al1": [6.58, 10.98, 6.12], "Al2": [1.52, 3.31, 2.31], "Al3": [10.37, 10.93, 10.51], "Al4": [8.77, 9.14, 6.63], "Al5": [0.96, 8.06, 4.69], "Al6": [7.98, 6.15, 5.68], "Al7": [7.41, 5.79, 0.95], "Al8": [1.61, 1.05, 4.25], "Al9": [8.69, 9.91, 3.99], "Al10": [6.87, 8.11, 9.58], "Al11": [3.22, 6.97, 6.41], "Al12": [0.59, 3.12, 9.96], "Al13": [7.49, 10.69, 8.89], "Al14": [1.97, 8.17, 0.34], "Al15": [7.81, 3.78, 6.49], "Al16": [9.69, 1.61, 2.25], "Al17": [3.84, 7.44, 8.91], "Al18": [6.01, 8.2, 6.85], "Al19": [8.77, 5.45, 8.91], "Al20": [4.64, 2.1, 4.0], "Al21": [9.95, 7.95, 9.27], "Al22": [9.3, 7.01, 3.03], "Al23": [0.28, 5.63, 0.72], "Al24": [6.92, 1.86, 1.5], "Al25": [3.53, 3.02, 10.41], "Al26": [8.29, 2.46, 8.82], "Al27": [2.07, 0.73, 1.0], "Al28": [0.48, 2.52, 6.94], "Al29": [1.43, 8.69, 7.69], "Al30": [2.34, 6.33, 3.1], "Al31": [4.79, 7.46, 1.51], "Al32": [3.37, 9.71, 3.6], "Al33": [5.03, 2.28, 7.23], "Al34": [3.55, 10.23, 6.75], "Al35": [7.92, 4.07, 3.42], "Al36": [2.69, 4.0, 5.0], "Al37": [4.94, 5.2, 5.42], "Al38": [5.03, 4.35, 2.28], "Al39": [3.0, 4.25, 7.91], "Al40": [9.11, 1.53, 5.36], "Al41": [6.05, 3.78, 9.64], "Al42": [5.94, 10.16, 3.1], "Al43": [8.3, 9.64, 1.15], "O44": [1.94, 4.58, 3.37], "O45": [7.37, 9.26, 7.85], "O46": [2.87, 2.28, 4.47], "O47": [5.61, 1.81, 5.51], "O48": [8.24, 3.07, 4.85], "O49": [7.26, 5.09, 9.97], "O50": [0.45, 1.38, 5.6], "O51": [5.01, 6.96, 5.99], "O52": [10.07, 8.86, 7.75], "O53": [2.48, 8.13, 3.67], "O54": [6.75, 4.95, 2.36], "O55": [8.8, 0.74, 9.12], "O56": [8.7, 5.3, 7.07], "O57": [3.09, 5.77, 5.11], "O58": [8.58, 5.74, 4.06], "O59": [0.42, 1.44, 0.49], "O60": [3.13, 1.2, 10.1], "O61": [4.38, 0.35, 3.52], "O62": [6.9, 3.4, 7.97], "O63": [2.2, 10.81, 2.81], "O64": [1.96, 10.34, 7.85], "O65": [0.55, 2.14, 3.14], "O66": [9.4, 3.76, 9.33], "O67": [7.03, 10.84, 1.94], "O68": [7.63, 7.79, 6.01], "O69": [8.44, 10.92, 6.26], "O70": [6.68, 4.94, 5.61], "O71": [0.93, 1.95, 8.52], "O72": [2.21, 3.86, 9.5], "O73": [0.57, 3.97, 1.0], "O74": [9.1, 6.2, 1.45], "O75": [1.55, 7.63, 6.25], "O76": [3.39, 8.48, 7.52], "O77": [3.28, 6.01, 8.01], "O78": [5.64, 2.51, 2.51], "O79": [9.16, 0.23, 1.28], "O80": [1.66, 3.81, 6.61], "O81": [7.11, 9.7, 10.31], "O82": [8.29, 7.22, 9.16], "O83": [4.59, 4.06, 4.02], "O84": [6.38, 7.2, 0.72], "O85": [4.09, 6.06, 2.31], "O86": [1.51, 6.75, 1.33], "O87": [4.86, 3.98, 0.5], "O88": [5.26, 9.76, 6.36], "O89": [4.51, 3.19, 8.81], "O90": [9.11, 2.58, 7.05], "O91": [0.46, 6.75, 3.66], "O92": [5.56, 7.6, 8.55], "O93": [9.7, 9.16, 10.57], "O94": [8.35, 2.8, 2.16], "O95": [4.81, 8.87, 2.59], "O96": [3.57, 1.15, 7.28], "O97": [8.56, 8.64, 2.68], "O98": [4.19, 3.9, 6.51], "O99": [6.98, 2.36, 10.28], "O100": [3.71, 7.99, 10.61], "O101": [1.62, 10.07, 10.91], "O102": [6.21, 0.95, 7.76], "O103": [2.65, 10.26, 5.2], "O104": [9.19, 0.72, 3.74], "O105": [2.79, 2.45, 1.48], "O106": [7.01, 10.05, 4.48], "O107": [9.82, 9.03, 5.05], "O108": [10.35, 6.18, 9.54], "O109": [1.44, 7.9, 9.27], "Te110": [2.36, 0.94, 8.54]}}, "gap_in_hse06_ev": 5.67, "gap_in_r2scan_ev": 4.57, "levels": [{"charges": "+3/+2", "above_valence_edge_in_hse06_ev": 1.77, "below_conduction_edge_in_hse06_ev": 3.9, "above_valence_edge_in_r2scan_ev": 0.79}, {"charges": "+2/+1", "above_valence_edge_in_hse06_ev": 1.01, "below_conduction_edge_in_hse06_ev": 4.66, "above_valence_edge_in_r2scan_ev": 0.22}, {"charges": "+1/0", "above_valence_edge_in_hse06_ev": 3.8, "below_conduction_edge_in_hse06_ev": 1.87, "above_valence_edge_in_r2scan_ev": 2.84}, {"charges": "+3/+1", "above_valence_edge_in_hse06_ev": 1.39, "below_conduction_edge_in_hse06_ev": 4.28, "above_valence_edge_in_r2scan_ev": 0.5}], "vertical_levels": [{"from_charge": "+3", "to_charge": "+2", "above_valence_edge_in_hse06_ev": 3.97, "below_conduction_edge_in_hse06_ev": 1.7}, {"from_charge": "+2", "to_charge": "+3", "above_valence_edge_in_hse06_ev": -0.94, "below_conduction_edge_in_hse06_ev": 6.61, "notes_on_hse06": ["Here it lies within the valence band."]}, {"from_charge": "+2", "to_charge": "+1", "above_valence_edge_in_hse06_ev": 2.5, "below_conduction_edge_in_hse06_ev": 3.17}, {"from_charge": "+1", "to_charge": "+2", "above_valence_edge_in_hse06_ev": -0.41, "below_conduction_edge_in_hse06_ev": 6.08, "notes_on_hse06": ["Here it lies within the valence band."]}, {"from_charge": "+1", "to_charge": "0", "above_valence_edge_in_hse06_ev": 5.91, "below_conduction_edge_in_hse06_ev": -0.24, "notes_on_hse06": ["Here it lies within the conduction band."]}, {"from_charge": "0", "to_charge": "+1", "above_valence_edge_in_hse06_ev": 1.27, "below_conduction_edge_in_hse06_ev": 4.4}], "u_by_charge_in_hse06_ev": {"+2": -0.76, "+1": 2.79}, "states_in_hse06": [{"charge": "+3", "unpaired_electrons": 0, "lowest_of_the_charges_tried_at_fermi_levels": "below 1.39 eV", "formation_energy_in_r2scan_ev": 4.53, "correction_included_in_hse06_ev": 2.28, "bonds_of_the_added_Te": "O at 1.81, O at 1.87, O at 1.88, O at 1.89, O at 1.89 Å", "unpaired_electrons_tried_in_either_method": [0], "starts": {"HSE06": 1, "r²SCAN": 12}, "largest_force_ev_per_angstrom": 0.043, "relaxed_positions_of_atoms_that_moved_over_0.15_angstrom": {"Al2": [1.52, 3.28, 2.09], "Al3": [10.39, 10.9, 10.3], "Al8": [1.57, 1.08, 4.04], "Al10": [6.61, 8.1, 9.72], "Al12": [0.64, 3.17, 9.82], "Al16": [9.52, 1.59, 2.3], "Al17": [3.64, 7.39, 9.13], "Al21": [9.52, 7.96, 9.24], "Al25": [3.55, 3.37, 10.32], "Al27": [2.03, 0.65, 0.83], "Al28": [0.46, 2.72, 6.68], "Al29": [1.32, 8.79, 7.76], "Al31": [4.8, 7.45, 1.67], "Al33": [5.18, 2.41, 7.32], "Al34": [3.85, 10.58, 6.04], "Al36": [2.67, 4.03, 4.76], "Al39": [2.85, 4.41, 7.68], "Al42": [5.99, 10.16, 3.26], "O44": [1.95, 4.54, 3.18], "O50": [0.47, 1.5, 5.44], "O52": [10.05, 8.62, 7.72], "O59": [0.59, 1.37, 0.0], "O60": [3.16, 0.78, 9.86], "O61": [4.41, 0.24, 3.93], "O63": [2.45, 10.95, 2.67], "O64": [0.9, 10.42, 8.6], "O65": [0.55, 2.08, 2.86], "O71": [1.22, 2.14, 8.16], "O72": [2.22, 4.03, 9.32], "O73": [0.56, 3.98, 0.82], "O75": [1.82, 7.91, 6.28], "O76": [2.98, 9.76, 7.57], "O77": [3.24, 6.14, 7.91], "O78": [5.47, 2.47, 2.47], "O79": [9.2, 0.32, 1.14], "O80": [1.63, 4.0, 6.36], "O82": [7.96, 7.19, 9.11], "O87": [4.86, 4.17, 0.51], "O89": [4.61, 3.02, 8.96], "O92": [5.27, 7.87, 8.59], "O96": [3.45, 1.3, 7.0], "O98": [4.27, 3.98, 6.66], "O100": [3.71, 7.93, 10.83], "O101": [1.54, 9.95, 11.1], "O103": [2.45, 10.28, 5.01], "O105": [2.73, 2.42, 1.12], "O108": [10.2, 6.34, 9.5], "O109": [1.92, 7.95, 9.18], "Te110": [2.26, 0.6, 8.3]}}, {"charge": "+2", "unpaired_electrons": 1, "carriers": "on or beside the defect", "formation_energy_in_r2scan_ev": 5.32, "correction_included_in_hse06_ev": 1.3, "bonds_of_the_added_Te": "O at 1.89, O at 1.89, O at 1.89, O at 1.95, O at 2.38 Å", "atoms_with_most_spin": [{"atom": "Te110", "spin": 0.3}, {"atom": "O64", "spin": 0.24, "from_the_added_atom_angstrom": 1.9, "bonds": "Al at 1.77, Te at 1.89 Å"}, {"atom": "O60", "spin": 0.18, "from_the_added_atom_angstrom": 2.0, "bonds": "Al at 1.85, Al at 1.93, Te at 1.95 Å"}, {"atom": "O96", "spin": 0.12, "from_the_added_atom_angstrom": 1.9, "bonds": "Al at 1.81, Te at 1.89 Å"}], "other_minima": [{"uncorrected_energy_over_this_in_hse06_ev": 0.05, "unpaired_electrons": 1}], "unpaired_electrons_tried_in_either_method": [1], "starts": {"HSE06": 2, "r²SCAN": 18}, "largest_force_ev_per_angstrom": 0.034, "relaxed_positions_of_atoms_that_moved_over_0.15_angstrom": {"Al10": [6.7, 8.09, 9.68], "Al17": [3.63, 7.58, 8.94], "Al21": [9.69, 7.95, 9.29], "Al27": [2.01, 0.86, 1.08], "Al29": [1.32, 8.54, 7.62], "Al33": [5.26, 2.43, 7.28], "Al34": [3.73, 10.12, 6.45], "O52": [10.01, 8.58, 7.72], "O64": [1.21, 10.3, 7.85], "O71": [1.12, 1.89, 8.51], "O76": [3.28, 8.68, 7.43], "O82": [8.1, 7.19, 9.23], "O88": [5.38, 9.7, 6.25], "O92": [5.39, 7.79, 8.59], "O96": [3.41, 0.9, 7.23], "O101": [1.62, 10.16, 10.78], "O109": [1.72, 7.9, 9.21], "Te110": [2.3, 0.42, 8.68]}}, {"charge": "+1", "unpaired_electrons": 0, "carriers": "on or beside the defect", "lowest_of_the_charges_tried_at_fermi_levels": "above 1.39 eV and below 3.80 eV", "formation_energy_in_r2scan_ev": 5.54, "correction_included_in_hse06_ev": 0.46, "bonds_of_the_added_Te": "O at 1.94, O at 1.95, O at 1.99, O at 2.00, O at 2.44 Å", "other_minima": [{"uncorrected_energy_over_this_in_hse06_ev": 0.12, "unpaired_electrons": 0}], "unpaired_electrons_tried_in_either_method": [0, 2], "starts": {"HSE06": 2, "r²SCAN": 22}, "largest_force_ev_per_angstrom": 0.037, "relaxed_positions_of_atoms_that_moved_over_0.15_angstrom": {"Al27": [2.06, 0.92, 1.12], "Al28": [0.62, 2.32, 7.01], "Al29": [1.36, 8.62, 7.57], "Al34": [3.55, 10.13, 6.54], "O57": [3.15, 5.68, 5.24], "O60": [3.28, 1.34, 10.34], "O64": [1.78, 10.32, 7.43], "O71": [1.15, 1.66, 8.62], "O80": [1.73, 3.68, 6.69], "O105": [2.75, 2.63, 1.54], "Te110": [2.57, 0.33, 8.78]}}, {"charge": "0", "unpaired_electrons": 1, "carriers": "on or beside the defect", "lowest_of_the_charges_tried_at_fermi_levels": "above 3.80 eV", "formation_energy_in_r2scan_ev": 8.38, "bonds_of_the_added_Te": "O at 2.04, O at 2.12, O at 2.12, O at 2.27 Å", "atoms_with_most_spin": [{"atom": "Te110", "spin": 0.56}, {"atom": "O71", "spin": 0.15, "from_the_added_atom_angstrom": 2.6, "bonds": "Al at 1.77, Al at 1.95, Al at 1.96 Å"}], "unpaired_electrons_tried_in_either_method": [1], "starts": {"HSE06": 1, "r²SCAN": 18}, "largest_force_ev_per_angstrom": 0.023, "relaxed_positions_of_atoms_that_moved_over_0.15_angstrom": {"Al3": [10.61, 11.59, 10.31], "Al5": [0.87, 7.92, 4.69], "Al12": [0.56, 3.25, 10.05], "Al14": [1.6, 8.26, 0.27], "Al17": [3.64, 7.52, 8.99], "Al20": [4.76, 2.24, 4.07], "Al23": [0.15, 5.79, 0.71], "Al25": [3.63, 3.13, 10.51], "Al27": [3.27, 1.11, 1.87], "Al28": [0.54, 2.25, 7.13], "Al30": [2.22, 6.31, 2.96], "Al32": [3.29, 9.56, 3.56], "Al42": [6.0, 10.22, 2.97], "Al43": [8.67, 9.56, 1.08], "O44": [1.87, 4.61, 3.51], "O57": [3.1, 5.64, 5.32], "O59": [0.37, 1.77, 0.7], "O60": [3.89, 1.33, 10.79], "O61": [4.43, 0.59, 3.16], "O64": [1.94, 10.4, 7.68], "O67": [7.18, 10.88, 1.89], "O71": [0.7, 1.73, 8.82], "O73": [0.6, 4.18, 1.04], "O78": [5.76, 2.61, 2.55], "O79": [9.43, 0.18, 1.11], "O80": [1.7, 3.58, 6.76], "O81": [7.42, 9.6, 10.3], "O87": [4.94, 4.12, 0.49], "O92": [5.44, 7.76, 8.63], "O93": [10.04, 8.72, 10.75], "O100": [3.54, 8.11, 10.69], "O101": [1.57, 10.2, 10.47], "O103": [2.78, 10.27, 5.11], "O105": [2.98, 2.86, 1.73], "O109": [1.57, 7.84, 9.14], "Te110": [2.81, 0.3, 9.08]}}]}